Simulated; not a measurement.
{"formula": "ZnGe2F6", "space_group": "C2/c", "property": "band gap under pressure", "method": {"name": "r²SCAN+rVV10, from cells of slightly less and more volume with the shape and atoms relaxed, at 0 K", "program": "dft", "known_error": "In our tests of r²SCAN on nine mostly stiff crystals without moments, the gap's dE/d ln V was on average 1.0 eV from the measured one and its dE/dP 7 meV per GPa, though a soft crystal's error per GPa can be many times that."}, "notes": ["Its molecules, chains or layers are only weakly bound to one another, so the modulus, and any slope per GPa, is rough.", "The remaining notes are on the crystal's structure and ground state.", "The gap of a halide in r²SCAN+rVV10 is typically 25 to 35% too narrow, by our tests."], "caution": "Some of these results are doubtful; see the notes after them.", "values": {"gap_slope_with_pressure_meV_per_GPa": null, "gap_slope_with_log_volume_eV": null, "least_direct_gap_slope_with_log_volume_eV": -0.51, "hydrostatic_bulk_modulus_GPa": 11.3}, "structure": {"cell": {"a": 10.577, "b": 12.151, "c": 5.927, "beta": 126.97}, "sites": [["Zn", "4e", 0, 0.054, 0.25], ["Ge", "8f", 0.1818, 0.3806, 0.1847], ["F", "8f", 0.1039, 0.0698, 0.6863], ["F", "8f", 0.1856, 0.1489, 0.4117], ["F", "8f", 0.1494, 0.5157, 0.2664]], "relaxed_in": "r²SCAN+rVV10", "starting_structure": "a calculated one from the Alexandria database"}, "ground_state": {"method": "r²SCAN+rVV10", "program": "dft", "energy_above_hull_meV_per_atom": 120, "band_gap_eV": 4.6, "magnetic_order": "none"}, "notes_on_the_results": {"notes": ["With 2% less and more volume (steps of 0.02 in ln V), and the shape and atoms relaxed, the pressure changes by +0.24 and −0.21 GPa, which is a bulk modulus of 11.3 GPa. Each 1% of volume changes a by 0.31%, b by 0.50% and c by 0.08%, and the angles too.", "The r²SCAN+rVV10 gap changes by 0 meV when squeezed and by −10 meV when stretched. Those make no single slope, as the bottom of the conduction bands moves to another k-point when squeezed. The squeezed side alone gives a dE/d ln V of 0.00 eV and the stretched side −0.50, and neither counts as a result.", "The least direct gap changes by +11 meV when squeezed and by −10 meV when stretched, so its dE/d ln V is −0.51 eV and its dE/dP is 45.4 meV per GPa.", "In this method a strain lowers the structure's energy, so it is mechanically unstable, and these results are for it with its symmetry kept.", "A slope of under 1 eV in the volume is within the method's error, so even its sign is unsure.", "The remaining notes are on the crystal's structure and ground state.", "The crystal's relaxation moved far from the starting structure."]}, "run_times": {"this_property": ["r²SCAN+rVV10 relaxation in a fixed cell, 9 runs (18 atoms, 135 k-points): from 11 s (2 steps) to 28 s (6 steps) on 16 vCPUs, summing to 2.9 min.", "r²SCAN+rVV10 single point with band energies, 3 runs (18 atoms, 36 k-points, bands at 62 k-points): 9 to 11 s each on 16 vCPUs (AMD EPYC), summing to 30 s.", "Together these used 54 vCPU-minutes."]}}